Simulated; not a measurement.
{"formula": "Co4Ga3Ge", "space_group": "R3", "property": "plasma frequency and Fermi velocity", "method": {"name": "r²SCAN", "program": "The DFT code and BoltzTraP2 26.3.1", "known_error": "In our tests on 28 metals, its plasma frequencies missed the measured ones by 13% in the median and were mostly too high, most of all in the magnets Fe and FeSn, at 1.7 and 2.6 times the measured."}, "notes": ["BoltzTraP2 interpolated the bands from 342 irreducible k-points. The sums over the Fermi surface are at 300 K, without spin–orbit coupling. The plasma frequency is Drude's, unscreened. All electrons are taken to have one mean free path λ, which isn't calculated. Correlations that make electrons heavier are left out.", "These are the figures of the magnetic order that is given, and can change much with that order.", "The remaining notes are on the crystal's structure and ground state.", "r²SCAN puts the magnetic metals Cr, Fe and Co too low in energy beside many of their compounds, so one that has been made can seem unstable, most of all where that element is among its competing phases.", "r²SCAN can give a metal moments that are too large, or that the real one lacks, and can choose the wrong order."], "values": {"plasma_frequency_eV": 2.32, "rms_fermi_velocity_1e5_m_per_s": 1.73, "resistivity_times_mean_free_path_1e-16_ohm_m2": 21.0, "lowest_plasma_frequency_eV": 2.31, "highest_plasma_frequency_eV": 2.33, "resistivity_times_mean_free_path_along_best_axis_1e-16_ohm_m2": 20.1, "resistivity_times_mean_free_path_along_worst_axis_1e-16_ohm_m2": 21.5, "spin_polarisation_of_current_percent": 47}, "structure": {"cell": {"a": 6.539, "c": 7.891}, "sites": [["Co", "3a", 0, 0, 0], ["Co", "9b", 0.0229, 0.263, 0.4865], ["Ga", "9b", 0.1082, 0.7076, 0.917], ["Ge", "3a", 0, 0, 0.705]], "relaxed_in": "r²SCAN", "starting_structure": "a calculated one from the Materials Project"}, "ground_state": {"method": "r²SCAN", "program": "dft", "energy_above_hull_meV_per_atom": 50, "magnetic_order": "ferromagnetic"}, "notes_on_the_results": {"notes": ["The plasma frequency is 2.31 eV in the ab plane and 2.33 along c, with a root mean square of 2.32.", "The resistivity times λ is 21.5 × 10⁻¹⁶ Ω m² in the ab plane and 20.1 along c, with a harmonic mean of 21.0.", "The mean plasma frequency is 1.98 eV for the majority spin and 1.19 eV for the minority spin, which add in squares. In these sums the two spins have 0.11 and 0.72 states per eV and atom, with root-mean-square velocities of 4.02 and 0.96 × 10⁵ m/s. With one relaxation time, the current's spin polarisation is 47%, in favour of the majority spin."]}, "run_times": {"this_property": ["r²SCAN single point with band energies, 3 runs (8 atoms, 1,024 k-points, spin-polarised): from 26 s (bands at 120 k-points) to 52 s (bands at 320 k-points) on 16 vCPUs (AMD EPYC), summing to 1.9 min.", "BoltzTraP2, band interpolation and Boltzmann transport, 2 runs (8 atoms, 9 bands): 6 s (120 irreducible k-points) and 6 s (342 irreducible k-points) on 4 vCPUs (Intel Xeon).", "Together these used 31 vCPU-minutes."]}}